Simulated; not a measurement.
{"formula": "Sc6SbAs2Se3", "space_group": "C2/m", "property": "Mössbauer parameters", "of": {"nucleus": "121Sb"}, "method": {"name": "r²SCAN", "program": "dft", "known_error": "In our tests its isomer shifts missed 16 measured ones by 0.5 mm/s on average, and its quadrupole couplings missed 83 measured ones of various elements, three of them Sb's, by 10% in the median."}, "notes": ["The parameters are for atoms at rest. Velocities are for the γ ray of 37.13 keV. The coupling is eQVzz, for the ground level's tabulated quadrupole moment Q of −543 mb (Stone, IAEA, INDC(NDS)-0833, 2021).", "The isomer shift is against InSb, from the density at the nucleus by a straight line that is fitted to the measured shifts of 16 sites. In our tests that line put InSb itself at +0.47 mm/s, and not at zero. How well it ranks similar crystals hasn't been tested.", "Spin–orbit coupling is left out, which can move the gradients at and beside Sb. In our tests it moved some heavy elements' by next to nothing, and Bi's in Bi₂Se₃ by over half."], "caution": "Some of these results are doubtful; see the notes after them.", "structure": {"cell": {"a": 17.093, "b": 3.909, "c": 7.872, "beta": 103.22}, "sites": [["Sc", "4i", 0.1715, 0, 0.5763], ["Sc", "4i", 0.1719, 0, 0.1014], ["Sc", "4i", 0.4949, 0, 0.7363], ["Sb", "2a", 0, 0, 0], ["As", "4i", 0.3328, 0, 0.6643], ["Se", "2c", 0, 0, 0.5], ["Se", "4i", 0.3353, 0, 0.1664]], "relaxed_in": "r²SCAN", "starting_structure": "a calculated one from the Alexandria database"}, "values": {"sites": {"Sb": {"isomer_shift_mm_per_s": 1.5, "quadrupole_coupling_mm_per_s": 0.42, "Vzz_1e21_V_per_m2": -0.95, "asymmetry": 0.65, "Vzz_axis": "at 44° to its shortest bond (to Sc)"}}}, "ground_state": {"method": "r²SCAN", "program": "dft", "energy_above_hull_meV_per_atom": 28, "magnetic_order": "none"}, "notes_on_the_results": {"notes": ["At Sb, a coarser mesh of k-points changes the quadrupole coupling by 0.05 mm/s.", "By Löwdin's projections, Sb's valence shell holds 1.57 s and 4.09 p electrons, of which the p orbital along the axis of Vzz holds 1.37 electrons, and the two across it 1.36 each on average. These counts move charge from anions to cations, so they compare only between sites with like neighbours, and to about 0.03 electron. In our tests an imbalance of under 0.2 electron followed the gradient poorly. In a few test crystals an s electron was worth about −19 mm/s of shift, and a p electron +1."]}, "run_times": {"this_property": ["r²SCAN single point with electric field gradients, 2 runs (12 atoms): 21 s (405 k-points) and 25 s (756 k-points) on 16 vCPUs (AMD EPYC).", "r²SCAN single point (12 atoms, 405 k-points): 24 s on 16 vCPUs (AMD EPYC).", "Together these used 19 vCPU-minutes."]}}